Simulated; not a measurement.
{"formula": "CrFe3Ir12", "space_group": "P4/mmm", "property": "magnetocrystalline anisotropy and orbital moments", "method": {"name": "r²SCAN with spin–orbit coupling, in the projected form, by second variation, summed by tetrahedra", "program": "dft", "known_error": "On 20 ferromagnetic metals in our tests, given their measured structures and orders, it had the measured easy direction for 16 and the anisotropy constant within a factor of two for 10, but another order can reverse its sign. r²SCAN has no unique form for spins that can tilt. On 60 random magnets with small cells, in the DFT code but with smearing, older PAW data and coarser k-meshes, the spin–orbit part in its multicollinear form, which we trust less, differed from the projected form's by a median of 21%, and had the other sign for 6. In the projected form, second variation came within 10% of self-consistent runs for 56 of the 58 of those that had both."}, "notes": ["With so heavy an element, second variation can be a third off a self-consistent result.", "The anisotropy is for 0 K, and includes the dipolar energy. We haven't tested the orbital moments against measurements.", "The remaining notes are on the crystal's structure and ground state.", "r²SCAN puts the magnetic metals Cr, Fe and Co too low in energy beside many of their compounds, so one that has been made can seem unstable, most of all where that element is among its competing phases.", "r²SCAN can give a metal moments that are too large, or that the real one lacks, and can choose the wrong order."], "structure": {"cell": {"a": 3.81, "c": 15.198}, "sites": [["Cr", "1a", 0, 0, 0], ["Fe", "1b", 0, 0, 0.5], ["Fe", "2g", 0, 0, 0.2534], ["Ir", "1c", 0.5, 0.5, 0], ["Ir", "1d", 0.5, 0.5, 0.5], ["Ir", "2h", 0.5, 0.5, 0.2494], ["Ir", "4i", 0, 0.5, 0.1236], ["Ir", "4i", 0, 0.5, 0.375]], "relaxed_in": "r²SCAN", "starting_structure": "a calculated one from the Alexandria database"}, "values": {"anisotropy_constant_MJ_per_m3": -13.9, "anisotropy_energy_meV_per_magnetic_atom": -4.8, "easy_plane_at_right_angles_to": "c", "direction_is_clear_of_the_k_point_error": true, "spin_magnetisation_T": 0.13, "orbital_moments_μB": {"spins along c": {"Cr": 0.061, "Fe1": 0.111, "Fe2": 0.107, "Ir1": 0.062, "Ir2": -0.028, "Ir3": -0.012, "Ir4": 0.05, "Ir5": 0.003}, "spins along a": {"Cr": 0.036, "Fe1": 0.081, "Fe2": 0.095, "Ir1": 0.061, "Ir2": -0.024, "Ir3": -0.014, "Ir4": 0.05, "Ir5": -0.002}}}, "ground_state": {"method": "r²SCAN", "program": "dft", "energy_above_hull_meV_per_atom": 25, "magnetic_order": "ferrimagnetic"}, "notes_on_the_results": {"notes": ["In the calculated order, spins are opposed in all of the Fe1–Fe2 pairs at 3.75 Å and in none of the Cr–Cr pairs at 3.81 Å. An element's sites are numbered as they come in the structure. The real crystal's pattern can be another.", "Spin–orbit coupling is added to the collinear state by second variation. In r²SCAN the spin moments within atomic spheres are Cr −2.18, Fe1 −3.21, Fe2 3.22, Ir1 0.21, Ir2 −0.12, Ir3 0.17, Ir4 0.27 μB. The magnetic atoms are taken to be those of Cr, Fe1 and Fe2.", "The spins lie in the plane at right angles to c. Along c they cost 4.78 meV per magnetic atom more, so K = −13.90 MJ/m³, to within about 0.29 from the k-points and how they are summed.", "In meV per magnetic atom, the energy along a less that along c is made of −4.69 from spin–orbit coupling in second variation with smearing, −0.04 from removing the smearing and −0.06 from the dipolar fields between the atoms (without a sample's shape). Half the change in each element's spin–orbit energy is Cr −0.02, Fe +0.33, Ir −4.28. That splits what two elements cause together equally between them, and would add up to the first part if second order were exact.", "Orbital moments are means over a site's atoms, projected on orthogonalised (Löwdin) atomic orbitals, in second variation, and positive where parallel to the atom's spin.", "The anisotropy field 2|K|/M would be 277.8 T, but no field, magnetic hardness or energy product is given as a value where μ₀M is under 0.2 T.", "The dipolar part is summed over the spin density of the run without spin–orbit coupling. It leaves out each atom's field on itself, taking an atom to be all the points that lie nearest to it.", "In its projected form, r²SCAN sees the spin density only along the direction that is being tested, so a tilt of the spins away from that direction has no exchange field.", "The finest k-mesh has 1,600 points. The directions' energies are summed on it by tetrahedra, which have no smearing but converge more slowly with the k-mesh. The density, the spin and orbital moments and the elements' shares have a Gaussian smearing of 0.1 eV. The PAW data and the cutoff, of 627 eV, are the defaults of the DFT code."]}, "run_times": {"this_property": ["r²SCAN single point (16 atoms, 200 k-points, spin-polarised): 40 s on 8 vCPUs (Intel Xeon).", "NumPy and SciPy, dipolar sum over the spin density: 8 s on 8 vCPUs (Intel Xeon).", "r²SCAN single point with force-theorem magnetic anisotropy, continued from the converged state (16 atoms, 200 k-points, 1,600-point k-mesh for the non-self-consistent bands, spin-polarised): 5.9 min on 8 vCPUs (Intel Xeon).", "Together these used 54 vCPU-minutes."]}}